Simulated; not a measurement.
{"formula": "Y2RhP", "space_group": "Amm2", "property": "optical response and colour of a metal", "method": {"name": "r²SCAN", "program": "dft", "known_error": "In our tests on 21 metals, its reflectance near 633 nm missed the measured one by 4 percentage points in the median, but by 19 to 28 in copper, TiN and AuAl₂, and in an earlier test by 38 in VN."}, "notes": ["The spectrum is that of independent particles, without local fields or spin–orbit coupling. The free electrons' damping isn't calculated, but taken as 0.1 eV. The transitions between bands are smeared by 0.1 eV, and their lifetimes, which would smooth peaks and dips, are left out.", "A reflectance is a flat surface's at normal incidence, and the colour is that of its mirror reflection in daylight. They and ε are means over polarisations. The film is free-standing and has that mean ε, and the sunlight is AM1.5G. The sphere is far smaller than the wavelength, and a value for a range is a mean over photon energy."], "caution": "Some of these results are doubtful; see the notes after them.", "structure": {"cell": {"a": 4.175, "b": 3.812, "c": 10.547}, "sites": [["Y", "2a", 0, 0, 0], ["Y", "2b", 0.5, 0, 0.2764], ["Rh", "2a", 0, 0, 0.7212], ["P", "2b", 0.5, 0, 0.5586]], "relaxed_in": "r²SCAN", "starting_structure": "a calculated one from the Alexandria database"}, "values": {"unscreened_plasma_energy_of_free_electrons_eV": null, "polarisation_of_plasmon_and_onset": "none, as they are those of the mean ε", "lowest_plasmon_eV": null, "interband_onset_eV": null, "reflectance_percent": {"450 nm": 46, "550 nm": 47, "633 nm": 46, "650 nm": 46}, "permittivity_at_633_nm": {"ε1": 6.9, "ε2": 16}, "interband_ε2": {"0.5 eV": 29, "0.75 eV": 36, "1 eV": 35, "1.25 eV": 24, "1.5 eV": 17, "2 eV": 16, "3 eV": 14, "5 eV": 8.0}, "colour_CIELAB": {"L*": 74, "a*": 1, "b*": 0, "C*": 1}, "sunlight_absorbed_by_an_opaque_piece_percent": 50, "daylight_through_a_10_nm_film_percent": 27, "width_of_hyperbolic_range_eV": 0.0, "absorption_of_a_small_sphere_in_water_um2_per_um3": {"400 to 700 nm": 14, "700 to 1350 nm": 5.4}, "mean_interband_ε2_from_800_to_2500_nm": 29}, "ground_state": {"method": "r²SCAN", "program": "dft", "energy_above_hull_meV_per_atom": 95, "magnetic_order": "none"}, "notes_on_the_results": {"notes": ["In this method it is a semimetal, whose few free carriers depend on how the Fermi level is smeared. Their plasma energy comes out about 1.3 eV (1.5 along a, 1.5 along b and 0.8 along c), which is too rough to count as a value, and the plasmon gets none either.", "Up to 8 eV, the mean ε₂ of the transitions between bands has local peaks of 36 at 0.8 eV and 9.8 at 5.3 eV. It is already over 1 at 0.3 eV, the lowest energy that is looked at, so no onset is given.", "At 633 nm, depending on the polarisation, it reflects 50% along a, 42% along b and 47% along c, a contrast of 8 points.", "The absorption of a small sphere of it in water has no strong, clear peak between 0.5 and 5 eV, but rises to 45 μm² per μm³ by 5 eV. The sphere's plasmon needs ε₁ near −3.5 and a small ε₂.", "From 6.91 eV to 7.35 eV, ε₁ is negative for one polarisation and positive for another, and that is the widest of several such stretches. But to count as hyperbolic it has to be larger in size than ε₂ in both, and no such range is 0.05 eV wide. Within that stretch it comes nearest at 7.12 eV, where ε is −1.2 + 5.6i along a, −1.0 + 5.5i along b and 0.75 + 5.3i along c.", "The remaining notes are on the crystal's structure and ground state.", "The ground state's bands, in r²SCAN, touch or overlap only slightly, and that functional can close a real gap."]}, "run_times": {"this_property": ["r²SCAN single point with independent-particle optics (4 atoms, 672 k-points, 336-point k-mesh for the optics, 63 bands, k·p interpolation between the k-points): 49 s on 4 vCPUs (Intel Xeon)."]}}